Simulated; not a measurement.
{"formula": "KInGe2Cl8", "space_group": "P-1", "property": "orbital make-up of the electronic states", "method": {"name": "r²SCAN+rVV10, with Löwdin's projections of the states", "program": "our DFT code", "known_error": "In our tests on 61 crystals, our DFT code and VASP agreed within 0.05 eV on a centre and 1 point on a share nine times in ten, but another choice of orbitals often changes a share by 10 to 60% of itself, and typically moves a centre by 0.1 eV, or by 0.3 for an early metal's d and 0.7 for a metal's p."}, "notes": ["Our DFT code projects the states on free atoms' orbitals, made orthogonal by Löwdin's method, and our own script averages over energy, so counts and shares are approximate.", "A shell's centre is the mean energy of the middle 80% of its filled states, over all its element's atoms, and its marks are the means around their 10% and 90% points. Its count includes its share of the bonds, so a formally empty shell has one too.", "Energies are from the valence-band top, and states are counted down to −17 eV. A shell may have gaps between its marks, so its centre is a mean and needn't be a level. Weight in a distant band can pull a mark far out, and the centre too.", "The shares of the highest filled and the lowest empty state are means over any states that are degenerate with them. Those within 0.3 eV can differ, since a flatter band nearby can outweigh that state.", "The rest of the states lies in shells that aren't named, such as most elements' outer s, or in no orbital, as between the atoms. Most metals' empty p shells aren't projected on, so their neighbours' counts and shares take in part of that weight.", "These states are calculated without spin–orbit coupling, which would split In 5p.", "The remaining notes are on the crystal's structure and ground state.", "The gap of a halide in r²SCAN+rVV10 is typically 25 to 35% too narrow, by our tests."], "caution": "The crystal's structure or ground state is in some doubt; see the notes after the results.", "structure": {"cell": {"a": 5.875, "b": 7.121, "c": 8.049, "alpha": 90.72, "beta": 102.9, "gamma": 96.45}, "sites": [["K", "1a", 0, 0, 0], ["In", "1b", 0, 0, 0.5], ["Ge", "2i", 0.4723, 0.6219, 0.2591], ["Cl", "2i", 0.212, 0.218, 0.3429], ["Cl", "2i", 0.1442, 0.7088, 0.3748], ["Cl", "2i", 0.2638, 0.6284, -0.0139], ["Cl", "2i", 0.3599, 0.0487, 0.7582]], "relaxed_in": "r²SCAN+rVV10", "starting_structure": "a calculated one from the Alexandria database"}, "values": {"filled_shells": {"K 3p": {"electrons_per_atom": 6.0, "centre_eV": -11.81, "lower_mark_eV": -11.9, "upper_mark_eV": -11.7}, "In 5s": {"electrons_per_atom": 0.8, "centre_eV": -6.56, "lower_mark_eV": -14.9, "upper_mark_eV": -4.1}, "In 5p": {"electrons_per_atom": 1.4, "centre_eV": null, "lower_mark_eV": null, "upper_mark_eV": -2.3}, "Ge 4s": {"electrons_per_atom": 1.9, "centre_eV": -5.04, "lower_mark_eV": -9.9, "upper_mark_eV": -0.1}, "Ge 4p": {"electrons_per_atom": 1.6, "centre_eV": null, "lower_mark_eV": null, "upper_mark_eV": -0.2}, "Cl 3p": {"electrons_per_atom": 5.4, "centre_eV": -1.9, "lower_mark_eV": -4.1, "upper_mark_eV": -0.6}}, "shares_within_0.3_eV_of_the_valence_band_top_percent": {"Cl 3p": 61, "Ge 4s": 23, "Ge 4p": 13, "the rest": 1}, "shares_within_0.3_eV_of_the_conduction_band_bottom_percent": {"In 5s": 38, "Cl 3p": 29, "Ge 4p": 22, "Ge 4s": 1, "the rest": 11}, "shares_of_the_highest_filled_state_percent": {"Cl 3p": 61, "Ge 4s": 23, "Ge 4p": 14, "the rest": 1}, "shares_of_the_lowest_empty_state_percent": {"In 5s": 37, "Cl 3p": 26, "Ge 4p": 25, "Ge 4s": 1, "the rest": 11}}, "ground_state": {"method": "r²SCAN+rVV10", "program": "our DFT code", "energy_above_hull_meV_per_atom": 47, "magnetic_order": "none"}, "notes_on_the_results": {"notes": ["Part of In 5p lies far down, among the s bands, which pull its lower mark down to −14.8 eV, and can pull its centre too, which comes out at −7.62 eV, so neither is given as a value.", "Part of Ge 4p lies far down, among the s bands, which pull its lower mark down to −14.4 eV, and can pull its centre too, which comes out at −3.93 eV, so neither is given as a value.", "The highest energy at which K 3p holds most of the states is −11.73 eV, and the next band begins 4.60 eV above that.", "The remaining notes are on the crystal's structure and ground state.", "The crystal's relaxation moved far from the starting structure."]}, "run_times": {"this_property": ["Our DFT code, r²SCAN+rVV10 single point with density of states (12 atoms, 80 k-points, 560-point k-mesh for the density of states): 51 s on 16 vCPUs (Intel Xeon)."]}}